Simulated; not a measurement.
{"formula": "Ta3PoI7", "space_group": "P3m1", "property": "refractive index and optical absorption", "method": {"name": "r²SCAN+rVV10 by independent particles, moved to HSE06's gap, without excitons, local fields, phonons or spin–orbit coupling", "program": "dft", "known_error": "In our tests on 54 crystals with direct gaps over 1.2 eV, it missed the refractive index measured below the gap by 3% on average, while Abbe numbers were about a quarter too high, and absorption near the edge was often only half the measured."}, "notes": ["Local fields would lower the index and the absorption most for light polarised perpendicular to its layers. In our tests on four layered semiconductors, that index less the one within the layers was 0.2 to 0.6 too high, so a large birefringence may be half the real one, and a small one many times too small or of the wrong sign. If p, d or f levels of Po and I form a band edge, spin–orbit coupling mixes them, which can brighten a weak or forbidden transition, though not one that parity forbids.", "The onsets share the error of HSE06's gap. We have no test on such crystals, and in our tests on other compounds of early transition metals HSE06 was usually wider than the measured gap, mostly an edge of absorption, by 0.4 to 1.0 eV.", "The remaining notes are on the crystal's structure and ground state.", "Nearly all the compounds of Po from which the hull is built are copies of like elements' compounds, so a missing competing phase is likelier than usual.", "Without spin–orbit coupling, the gap in r²SCAN+rVV10 of a compound of Pb, Bi or Po can be far wider than the real one, as it is in PbTe and Bi₂Te₃.", "With spin–orbit coupling a gap in r²SCAN+rVV10 is usually too narrow, so it needn't be nearer the real one than the gap without."], "caution": "Some of these results are doubtful; see the notes after them.", "structure": {"cell": {"a": 7.633, "c": 7.113}, "sites": [["Ta", "3d", 0.1303, 0.8697, 0], ["Po", "1a", 0, 0, 0.3099], ["I", "1b", "1/3", "2/3", 0.7927], ["I", "3d", 0.5012, 0.4988, 0.2142], ["I", "3d", 0.8306, 0.1694, 0.7406]], "relaxed_in": "r²SCAN+rVV10", "starting_structure": "a calculated one, made by putting other elements into a structure from the Materials Project or the Crystallography Open Database, with its cell estimated from like compounds, by learned potentials and a fit to DFT's volumes"}, "values": {"refractive_index_at_long_wavelengths": 2.91, "electronic_permittivity": 8.45, "refractive_index_at_589_nm": 3.11, "refractive_index_at_589_nm_by_polarisation": {"across c": 3.15, "along c": 3.28}, "birefringence_at_long_wavelengths": 0.198, "birefringence_at_589_nm": 0.129, "abbe_number": null, "onset_of_direct_absorption_at_1_per_μm_eV": 1.18, "onset_above_band_gap_eV": 0.11, "onset_of_direct_absorption_at_10_per_μm_eV": 1.7, "direct_absorption_at_589_nm_per_μm": 17, "efficiency_of_an_ideal_solar_cell_0.5_μm_thick_by_direct_absorption_percent": 29.5}, "ground_state": {"method": "r²SCAN+rVV10", "program": "dft", "energy_above_hull_meV_per_atom": 3, "magnetic_order": "none"}, "notes_on_the_results": {"notes": ["Every transition is moved up by 0.49 eV, which makes the least direct gap 1.07 eV, as in HSE06. That is also its band gap.", "The transition across r²SCAN+rVV10's least direct gap, at Γ, is weak: its Kane energy 2|p|²/m is 0.03 eV, as a mean over polarisations (0.04 across c and 0.00 along c). That is summed over the 2 transitions within about 0.03 eV of the lowest. The first transition at that point whose mean Kane energy is 1 eV or more lies 2.03 eV higher.", "The polarisations' onsets lie close together: their spread, from where one reaches 1 per μm to where all do, is 0.04 eV.", "Up to 8 eV, the mean ε₂, smoothed by 0.1 eV, has 6 peaks, of which the lowest in energy and the most prominent are 2.3 at 1.6 eV, 10 at 3.6 eV, 8.2 at 4.3 eV and 7.9 at 4.9 eV.", "Light of 589 nm lies above the direct gap, so the index there is the real part of a complex one, which we haven't tested and which can change fast with the wavelength. The mean index doesn't rise from 656 nm to 486, where it is 3.16 and 3.10, so it has no Abbe number.", "Sunlight (AM1.5G) offers 44.9 mA/cm² above the band gap of 1.07 eV, of which a film 500 nm thick on a mirror, with no reflection at its front, absorbs 41.3. With only the radiative loss of a perfect absorber with that gap, a film's efficiency would be 29.5%.", "Spin–orbit coupling, which is left out, narrows the least direct gap by 0.16 eV, and may move the onsets by as much."]}, "run_times": {"this_property": ["HSE06 single point, 2 runs (11 atoms, 48 k-points): 48 to 60 s each on 16 vCPUs (Intel Xeon).", "r²SCAN+rVV10 single point with independent-particle optics, 2 runs (11 atoms, 5×5×5 k-mesh): 86 s (1 k-point for the optics, 34 empty bands) and 27 min (78 empty bands, k·p interpolation between the k-points) on 4 vCPUs (Intel Xeon).", "Together these used 2.4 vCPU-hours."]}}